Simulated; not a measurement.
{"formula": "CdIn4As4Se", "space_group": "R3m", "property": "lattice thermal conductivity", "of": {"temperature_K": 300}, "method": {"name": "the phonons' Boltzmann equation with three-phonon, four-phonon and isotope scattering, and wave-like tunnelling between branches, on forces from r²SCAN+rVV10", "program": "The DFT code, phono3py 4.13 and FourPhonon 1.3, with our own scripts for the force constants", "known_error": "In our test of r²SCAN near 300 K on 44 crystals that are bonded in three dimensions, it lay typically 13% above single crystals' measured values and 50% above polycrystals', and one in ten was off by a factor of 2."}, "notes": ["The crystal is taken as perfectly ordered, and any mixing of its elements on one kind of site, as in a solid solution, would usually lower the conductivity, and greatly if their masses differ widely.", "The conductivity is a mean over directions, for the perfect lattice as it is at 0 K, whether or not that survives to this temperature.", "The force constants were fitted to the forces in 142 randomly displaced supercells, without the long-range forces of Born charges, for which the crystal's gap in r²SCAN+rVV10 is too narrow.", "The strongest bonds set the cubic forces' share, which says little of a loosely held atom.", "The carriers' medians are weighted by the heat that each mode carries, and that of the free path needn't be the product of the other two. These medians follow whichever modes still carry the heat, so more scattering can raise them.", "Branches are counted from the lowest at each wavevector.", "The phonons' mesh has 867 wavevectors, and a listed mode's share of the heat is that of all its equivalent wavevectors together. The modes nearest Γ also stand for the longer waves that the mesh misses, so their shares, and those of the lowest frequencies, depend on the mesh. The four-phonon rates are sampled at random, so the lifetime and share of a mode that is scattered mostly that way can be far off.", "Tunnelling between branches is in the conductivity, and is left out of the shares of the heat and of the medians.", "The grains' walls are taken to scatter every phonon. The values by axis within one grain have the bulk crystal's tunnelling.", "An element's sites are numbered in the order in which the structure lists them.", "Wavevectors q are in the reciprocal axes of the conventional cell."], "caution": "The crystal's structure or ground state is in some doubt; see the notes after the results.", "values": {"conductivity_W_per_m_K": 9.7, "conductivity_by_axis_W_per_m_K": {"a": 10, "b": 10, "c": 8.1}, "isotopically_pure_conductivity_W_per_m_K": 9.8, "conductivity_in_100_nm_grains_W_per_m_K": 4.1, "conductivity_by_axis_within_one_100_nm_grain_W_per_m_K": {"a": 4.9, "b": 4.9, "c": 2.7}, "frequency_below_which_heat_is_carried_in_100_nm_grains_cm-1": {"50%": 52, "90%": 108}, "percent_of_heat_by_the_lowest_three_branches_in_100_nm_grains": 29, "lattice_thermal_diffusivity_mm2_per_s": 6.9, "isochoric_heat_capacity_MJ_per_m3_K": 1.4, "heat_carriers": {"median_free_path_nm": 170, "median_speed_km_per_s": 2.0, "median_lifetime_ps": 76, "percent_of_heat_capacity_that_carries_half_the_heat": 0.89}, "frequency_below_which_heat_is_carried_cm-1": {"50%": 32, "90%": 73}, "percent_of_heat_by_frequency_cm-1": {"0 to 20": 20, "20 to 40": 39, "40 to 60": 23, "60 to 80": 9, "80 to 100": 3, "100 to 120": 3, "over 120": 3}, "percent_of_heat_by_branch": {"1": 17, "2": 21, "3": 13, "4": 4, "5": 9, "6": 4, "7 to 30": 32}, "modes_that_carry_the_most_heat": [{"branch": 3, "at": "q = (1/17, 0, 0)", "equivalent_wavevectors": 6, "frequency_cm-1": 22, "speed_km_per_s": 4.1, "lifetime_ps": 240, "percent_of_heat": 7.0}, {"branch": 2, "at": "q = (1/17, 0, 0)", "equivalent_wavevectors": 6, "frequency_cm-1": 11, "speed_km_per_s": 2.2, "lifetime_ps": 640, "percent_of_heat": 5.3}, {"branch": 1, "at": "q = (1/17, 0, 0)", "equivalent_wavevectors": 6, "frequency_cm-1": 10, "speed_km_per_s": 2.0, "lifetime_ps": 460, "percent_of_heat": 3.0}, {"branch": 5, "at": "q = (0, 0, 1)", "equivalent_wavevectors": 2, "frequency_cm-1": 27, "speed_km_per_s": 4.2, "lifetime_ps": 190, "percent_of_heat": 2.9}, {"branch": 5, "at": "q = (1/17, 0, 1)", "equivalent_wavevectors": 6, "frequency_cm-1": 32, "speed_km_per_s": 3.6, "lifetime_ps": 99, "percent_of_heat": 2.4}, {"branch": 2, "at": "q = (0, 1/17, 1)", "equivalent_wavevectors": 6, "frequency_cm-1": 19, "speed_km_per_s": 2.2, "lifetime_ps": 270, "percent_of_heat": 2.3}, {"branch": 2, "at": "q = (1/17, 0, 1)", "equivalent_wavevectors": 6, "frequency_cm-1": 19, "speed_km_per_s": 2.1, "lifetime_ps": 270, "percent_of_heat": 2.2}, {"branch": 1, "at": "q = (1/17, 0, 1)", "equivalent_wavevectors": 6, "frequency_cm-1": 18, "speed_km_per_s": 2.2, "lifetime_ps": 240, "percent_of_heat": 2.0}], "heat_capacity_weighted_anharmonic_linewidth_percent_of_frequency": 1.4, "cubic_forces_at_classical_thermal_displacements_percent_of_harmonic": 19, "four_phonon_percent_of_heat_carrying_phonons_scattering": 24, "tunnelling_percent_of_conductivity": 1}, "structure": {"cell": {"a": 4.299, "c": 52.852}, "sites": [["Cd", "3a", 0, 0, 0], ["In", "3a", 0, 0, 0.1983], ["In", "3a", 0, 0, 0.3986], ["In", "3a", 0, 0, 0.5978], ["In", "3a", 0, 0, 0.7984], ["As", "3a", 0, 0, 0.049], ["As", "3a", 0, 0, 0.2484], ["As", "3a", 0, 0, 0.4488], ["As", "3a", 0, 0, 0.8486], ["Se", "3a", 0, 0, 0.6474]], "relaxed_in": "r²SCAN+rVV10", "starting_structure": "a calculated one, made by putting other elements into a structure from the Materials Project or the Crystallography Open Database and relaxing it with the learned potential PET-OMat"}, "ground_state": {"method": "r²SCAN+rVV10", "program": "dft", "energy_above_hull_meV_per_atom": 8, "magnetic_order": "none"}, "notes_on_the_results": {"notes": ["The conductivity would be 38% higher without four-phonon scattering, and 1% lower in the relaxation-time approximation.", "Our own correction for the longest sound waves, which phono3py's mesh samples poorly, gives 13% of the conductivity.", "Tunnelling isn't calculated again for the mean values without four-phonon scattering, with one isotope of each element and in grains, but is held at 0.14 W/(m K).", "By the fitted force constants, the lowest optical mode at Γ is 29 cm⁻¹, moving the atoms mostly perpendicular to c, with 45% of its kinetic energy on In (16% on In4 and 15% on In2), 27% on As, 18% on Cd and 10% on Se; and the lowest mode of the waves that double the cell, at q = (0, 0, 3/2), is 16 cm⁻¹, moving the atoms mostly perpendicular to c, with 61% of its kinetic energy on In (21% on In1 and 19% on In4) and 39% on As (13% on As4 and 12% on As3). Under 40 cm⁻¹ the fit can be off by tens of cm⁻¹, and can hide a weak instability.", "A separate calculation of its harmonic spectrum, by frozen waves, found no imaginary mode at its own wavevectors.", "The remaining notes are on the crystal's structure and ground state.", "In r²SCAN+rVV10, a gap as narrow as this crystal's is often half the real one, or less."]}, "run_times": {"this_property": ["Drawing of randomly displaced supercells: 1 s on 4 vCPUs (Intel Xeon).", "r²SCAN+rVV10 single point, 146 runs: from 26 s (30 atoms, 36 k-points) to 1.9 min (50 atoms, 24 k-points) on 16 vCPUs, summing to 2.1 h.", "phono3py and FourPhonon, phonon Boltzmann transport with three-phonon scattering and randomly sampled four-phonon processes, after a fit of force constants to given forces (10 atoms, 867 three-phonon q-points): 2.6 min on 16 vCPUs (AMD EPYC).", "Together these used 34 vCPU-hours."]}}